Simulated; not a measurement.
{"formula": "YAgZn10", "space_group": "Pmmm", "property": "Bader charges", "method": {"name": "r²SCAN, with Bader's analysis of the density", "program": "our DFT code", "known_error": "In our tests on over 100 crystals, our DFT code's and VASP's mean charges of an element differed by 0.01 e in the median, and by about 0.3 e at most, in perchlorates, where our DFT code's match a calculation with all the electrons."}, "notes": ["Sites are numbered by element in the order of the structure's list, and are given only where an element's atoms differ by 0.05 e or more.", "A Bader charge is not an oxidation state: in a salt it's usually smaller, and in an alloy it also counts how the atoms share the space.", "Our own script averages the atoms' charges, and gives any maximum of the density on a bond between two like atoms of a non-metal or metalloid to those atoms.", "Electrons between the atoms, as in an electride, count as an atom's unless the density has a maximum there."], "values": {"mean_charges_e": {"Y": 1.63, "Ag": -0.05, "Zn": -0.16}, "charges_of_unlike_sites_e": {"Zn1": 0.0, "Zn2": -0.31, "Zn3": -0.05, "Zn4": -0.2, "Zn5": -0.19}, "mean_basin_volumes_Å3": {"Y": 16.5, "Ag": 21.2, "Zn": 15.6}}, "structure": {"cell": {"a": 4.224, "b": 5.064, "c": 9.069}, "sites": [["Y", "1a", 0, 0, 0], ["Ag", "1g", 0, 0.5, 0.5], ["Zn", "1d", 0.5, 0, 0.5], ["Zn", "1f", 0.5, 0.5, 0], ["Zn", "2q", 0, 0, 0.3455], ["Zn", "2r", 0, 0.5, 0.1976], ["Zn", "4v", 0.5, 0.2419, 0.24]], "relaxed_in": "r²SCAN", "starting_structure": "a calculated one from the Alexandria database"}, "ground_state": {"method": "r²SCAN", "program": "our DFT code", "energy_above_hull_meV_per_atom": 92, "magnetic_order": "none"}, "run_times": {"this_property": ["Our DFT code, r²SCAN single point with Bader charges (12 atoms, 448 k-points): 86 s on 4 vCPUs (Intel Xeon)."]}}